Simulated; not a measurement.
{"formula": "C2H8MnN10", "space_group": "P2_1", "property": "relaxed structure and formation energy", "method": {"name": "r²SCAN+rVV10", "program": "dft", "known_error": "On molecular and organic crystals with hydrogen in our tests, none with a Hubbard U, it put 14 formation energies 0.1 eV per atom below their measured enthalpies, and made volumes 5% too small, on average. Its competing phases and elements may have used one too. Put on one zero, their energies agreed within 0.13 meV per atom in nine of ten, but about one magnetic run in fifty ended in another state."}, "notes": ["The hull is built from a list of measured and predicted phases of these elements, in the same method. Most of those were relaxed by a learned potential and then loosely by DFT, which in a few left the potential's cell as it was.", "In our tests the cohesive energies of 22 transition metals missed by 0.4 eV per atom on average, and a compound carries its elements' errors in proportion.", "The formation energy leaves out zero-point energy, which matters with so much hydrogen, and in our tests those of compounds rich in N–H bonds lay 0.06 to 0.19 eV per atom below their measured enthalpies.", "An organic compound can lie far above the hull and still keep, since its bonds change only over high barriers.", "The groups are judged by their atoms' distances, and leave out bonds to metals.", "A label such as C1 counts that element's sites, in the structure's order.", "Our list of phases has no other structure of this formula, so none was compared.", "r²SCAN makes azides too stable beside N₂. In our tests without dispersion, 11 metal azides all came out below their measured formation enthalpies (Gray and Waddington, 1956, Proc. R. Soc. Lond. A 235, 106), by 0.5 to 1.1 eV for each N₃ group. So an azide can seem stable though the real one would release energy by giving off N₂.", "Its gap is called direct or indirect in the zone of the magnetic cell, which is twice as large as the crystal's primitive cell and folds its bands.", "Without a U, the gap in r²SCAN+rVV10 of a compound with moments on an open d shell can be several times too narrow.", "r²SCAN+rVV10 can choose the wrong magnetic order, or give one to a crystal that really has none."], "caution": "Some of these results are doubtful; see the notes after them.", "values": {"formation_energy_eV_per_atom": 0.023, "energy_above_hull_meV_per_atom": 297, "cohesive_energy_eV_per_atom": 4.05, "band_gap_eV": 2.8, "gap_is_direct": false, "least_direct_gap_eV": 2.86, "density_g_per_cm3": 1.82, "volume_Å3_per_atom": 9.89, "magnetic_order": "antiferromagnetic", "kind_of_order_is_decided_in_this_method": true, "net_moment_μB_per_formula_unit": 0.0, "covalent_groups_of_non_metals_per_formula_unit": {"C2H8N": 1, "N3": 3}, "dimensions_of_bonding": 3, "is_polar": true, "nearest_neighbours_Å": {"N–H": 1.02, "C–H": 1.09, "N–N": 1.16, "Mn–N": 2.17}, "neighbours": {"Mn": "6 N at 2.17 to 2.21 Å [MnN₆ octahedron, angles 86 to 94°]", "C1 and C2": "3 H at 1.09 Å and 1 N at 1.48 Å", "N1, N2, N5, N6, N7 and N10": "1 N at 1.16 to 1.18 Å and 1 Mn at 2.17 to 2.21 Å (N–N–Mn 123 to 150°)", "N3, N4 and N8": "2 N at 1.16 to 1.18 Å (178 to 179° apart)", "N9": "2 H at 1.02 and 1.04 Å (107° apart) and 2 C at 1.48 Å (C–N–C 114°)", "H1, H2, H5, H6, H7 and H8": "1 C at 1.09 Å", "H3": "1 N at 1.04 Å, facing 1 N at 1.84 Å (N–H···N 169°)", "H4": "1 N at 1.02 Å, facing 1 N at 2.12 Å (N–H···N 140°)"}, "lowest_mixture_of_other_formulas": [{"formula": "C3H6N6", "space_group": "P2_1/c", "share_of_atoms": 0.476, "formation_energy_eV_per_atom": -0.23}, {"formula": "NH3", "space_group": "P2_13", "share_of_atoms": 0.254, "formation_energy_eV_per_atom": -0.365, "structure_is_from": "the Materials Project"}, {"formula": "N2", "space_group": "P4_2/mnm", "share_of_atoms": 0.175, "formation_energy_eV_per_atom": -0.047, "structure_is_from": "the Materials Project"}, {"formula": "MnN", "space_group": "Fm-3m", "share_of_atoms": 0.095, "formation_energy_eV_per_atom": -0.664, "structure_is_from": "the Materials Project"}], "energy_above_that_mixture_meV_per_atom": 297}, "measured": ["Measured at 173 K: a = 6.211 Å, b = 10.058 Å, c = 7.165 Å and β = 93.61° (Journal of the American Chemical Society, 2013; COD 4121034). The relaxed volume is 7.0% smaller. In the measured cell, the relaxed fractional coordinates put every atom but H within 0.19 Å of its measured place, and every H within 0.33 Å. A measured place of H is often rough, above all where it was found with X-rays, which hardly see H and put it too near the atom that it is bonded to.", "Measured: volume 10.64 Å³/atom (173 K, diffraction)."], "structure": {"cell": {"a": 6.088, "b": 9.895, "c": 6.912, "beta": 93.94}, "sites": [["Mn", "2a", 0.0899, 0.001, 0.2579], ["C", "2a", 0.3766, 0.4044, 0.273], ["C", "2a", 0.5002, 0.1338, 0.8166], ["N", "2a", 0.0268, 0.1224, 0.5105], ["N", "2a", 0.0261, 0.174, 0.0684], ["N", "2a", 0.059, 0.728, 0.4773], ["N", "2a", 0.0705, 0.7731, 0.9691], ["N", "2a", 0.1487, 0.832, 0.4635], ["N", "2a", 0.1669, 0.8736, 0.0121], ["N", "2a", 0.2495, 0.4352, 0.7818], ["N", "2a", 0.4058, 0.4915, 0.733], ["N", "2a", 0.4358, 0.9991, 0.739], ["N", "2a", 0.4382, 0.0495, 0.3146], ["H", "2a", 0.2495, 0.4527, 0.3527], ["H", "2a", 0.3123, 0.3817, 0.126], ["H", "2a", 0.3216, 0.9559, 0.8257], ["H", "2a", 0.359, 0.0113, 0.6036], ["H", "2a", 0.3523, 0.1927, 0.8342], ["H", "2a", 0.3981, 0.6839, 0.2852], ["H", "2a", 0.4072, 0.6204, 0.0447], ["H", "2a", 0.4356, 0.3124, 0.3458]], "relaxed_in": "r²SCAN+rVV10", "before_relaxation": {"source": "a measured one from the Crystallography Open Database", "space_group": "P2_1", "cell": {"a": 6.211, "b": 10.058, "c": 7.165, "beta": 93.61}, "sites": [["Mn", "2a", 0.0802, 0, 0.2516], ["C", "2a", 0.3937, 0.4034, 0.2744], ["C", "2a", 0.486, 0.1318, 0.7936], ["N", "2a", 0.0158, 0.126, 0.4986], ["N", "2a", 0.0237, 0.1742, 0.0616], ["N", "2a", 0.0563, 0.7303, 0.4784], ["N", "2a", 0.0648, 0.7731, 0.9715], ["N", "2a", 0.1346, 0.8321, 0.4532], ["N", "2a", 0.1551, 0.8736, 0.0109], ["N", "2a", 0.2631, 0.4433, 0.7903], ["N", "2a", 0.4201, 0.4938, 0.743], ["N", "2a", 0.422, 0.997, 0.7356], ["N", "2a", 0.4256, 0.0463, 0.3057], ["H", "2a", 0.2866, 0.4415, 0.3537], ["H", "2a", 0.3275, 0.3883, 0.1484], ["H", "2a", 0.3284, 0.9639, 0.8187], ["H", "2a", 0.349, 0.0011, 0.62], ["H", "2a", 0.357, 0.1872, 0.8009], ["H", "2a", 0.4207, 0.6699, 0.298], ["H", "2a", 0.4355, 0.6285, 0.0835], ["H", "2a", 0.4457, 0.3187, 0.3277]]}}, "notes_on_the_results": {"notes": ["DFT reaches this structure both by itself and after a learned potential has taken the relaxation's first steps. No distortion of lower symmetry was looked for, except any that an order of spins or orbitals brings, so the crystal may be unstable against one.", "Its volume ends 7% smaller than in the measured structure from which it began.", "The formation energy is relative to antiferromagnetic δ-Mn (lower in r²SCAN+rVV10 than its usual form), graphite, N₂ molecules and H₂ molecules.", "The relaxed crystal is itself among the listed phases, and the Materials Project or the COD lists a sample in its space group."]}, "run_times": {"relaxation_and_ground_state": ["The learned potential PET-OMat, first guess at the structure, which DFT may not use (42 atoms): 20 s on 4 vCPUs (Intel Xeon).", "r²SCAN+rVV10 single point, 16 runs (spin-polarised): from 10 s (42 atoms, 24 k-points, light settings) to 20 s (84 atoms, 12 k-points, light settings) on 16 vCPUs (AMD EPYC), summing to 4.0 min.", "r²SCAN+rVV10 relaxation, 6 runs (spin-polarised): from 25 s (42 atoms, 24 k-points, 2 steps) to 80 s (42 atoms, 24 k-points, 19 steps) on 16 vCPUs (AMD EPYC), summing to 5.0 min.", "r²SCAN+rVV10 single point with band energies, 2 runs (84 atoms, 54 k-points, spin-polarised): 1.8 min (bands at 35 k-points) and 2.2 min (bands at 56 k-points) on 16 vCPUs (AMD EPYC).", "Together these used 3.5 vCPU-hours."]}}